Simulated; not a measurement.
{"subject": "Diffusion of one Hf adatom on bare monoclinic HfO₂(-111)", "series": ["Adatoms on bare monoclinic HfO₂(-111), in which the adatom changes", "Hf adatoms on bare faces of compounds and semiconductors, in which the substrate changes"], "substrate": "The cell has Hf₃₆O₇₂ and one adatom, in 11.87 × 12.09 Å at 114°, and is 24.3 Å high. The slab was cut from the bulk crystal, with 3 trilayers, of which the lowest is held. Its back is bare. Its lattice constants are r²SCAN+rVV10's. The clean slab was relaxed in each semilocal method, also from one random shake, which found nothing lower by over 0.02 eV.", "method": {"r²SCAN+rVV10": "Plane-wave PAW in the DFT code, with a cutoff of 570 eV (the middle of a smooth one), 2 × 2 k-points centred on Γ, Gaussian smearing of 0.01 eV extrapolated to zero, and a dipole correction. Spin is collinear, with a free moment. Each site and saddle is converged to 0.03 eV/Å on DFT's own forces, and each saddle's DFT curvature along its path is negative or nearly zero, unless a doubt says otherwise. Forces had an SCF tolerance of 1e-6 eV an atom, which is looser than the default. Each energy had the default, and the program's search for lower electronic states.", "rev-vdW-DF2": "Converged in the same way in the same cell, with a cutoff of 510 eV. Its points began at r²SCAN+rVV10's, and it had no search of its own for other sites or paths.", "PBEsol": "Converged in the same way in the same cell, with a cutoff of 510 eV. Its points began at r²SCAN+rVV10's, and it had no search of its own for other sites or paths.", "HSE06+D3(BJ)": "Single points on r²SCAN+rVV10's structures, at 510 eV, with the search for lower electronic states. D3 has its published weights, under which its coefficients can jump along a path, so the barriers are HSE06's without it. Only each route's highest saddle was repeated.", "search": "The learned potential PET-MAD-S v1.6.0, corrected to this case's 345 r²SCAN+rVV10 points, proposed the structures. From 31 unlike places it found 16 sites and traced 39 paths between sites. Exchange with the surface's atoms isn't covered. Every energy here is DFT's, but which sites a saddle joins, and the stability of each point in other directions, rest on that corrected potential. Routes that stop at a minimum beneath the surface weren't sought.", "left_out": "The energies have no zero-point or thermal part, and no spin–orbit coupling. The cell is neutral, and the surface has no defects but those named."}, "known_errors": ["Against 87 measured barriers on flat faces, mostly of metals, r²SCAN+rVV10's median error is 26% (0.08 eV), more often too high than too low, which misses our mark of 20%. Between cases that share an adatom or a substrate and differ by over 0.1 eV, it has the right order in 169 of 186 pairs, with a mean error of 47% of the mean difference. The measurements have errors too, and those of different laboratories sometimes differ severalfold. Only 9 of them aren't on metals (Ge(001), Si(001), TiO2(110), graphene), and there the median error is 31% (0.09 eV), or 26% in PBEsol.", "Against 26 measured adsorption energies of metal atoms, nearly all on metals, r²SCAN+rVV10's median error is 26% (0.53 eV; always guessing the measured median gives 15%), and it binds too strongly in 21. That misses our mark of 10%.", "A harder search from other starts, begun on another potential, was made for 19 random cases of this sort (4 slower ones, on the less symmetric faces above all, had not ended, and may do worse). It changed 1 of 18 barriers by over 0.03 eV (+0.12 eV), and 3 more had a value in only one of the searches. Rearranged structures are only met by chance, and it met one over 0.1 eV below the usual search's lowest in 4 of those cases. In one its lowest site was 0.1 eV (3%) lower.", "Thicker or wider slabs of this sort weren't tried with an adatom."], "meanings": "An adsorption energy is from the clean slab and the free atom, and is negative where the atom binds. A barrier for hopping is the highest saddle on the lowest route that was found from the adatom's lowest site to a copy of it, less that site's energy. A structure counts as rearranged, and not as a site, if an atom of the slab has left its place, or if the adatom lies over 2 Å below where it would touch the slab from above (by covalent radii).", "doubts": ["Some of these results are doubtful; see the notes after them."], "energies_eV": {"adsorption energy": {"r²SCAN+rVV10": -3.683, "rev-vdW-DF2": -3.525, "PBEsol": -3.857, "HSE06+D3(BJ)": -3.507}, "adsorption energy in the rearranged structure": {"r²SCAN+rVV10": -4.407}}, "not_found": ["r²SCAN+rVV10 has no barrier for hopping in the easiest direction, as its search ended with no route whose site and highest saddle it had both matched to converged ones."], "agreement_between_methods": ["The adsorption energy spans 0.350 eV among these 4 methods, or 10% of their mean size.", "They agree on the sign of each energy that more than one of them gives."], "sites_and_saddles_in_r²SCAN+rVV10": {"lowest site": {"nearest_neighbours_A": "1 O at 1.97, 1 O at 2.27, 1 Hf at 3.01, 1 Hf at 3.03, 1 O at 3.19, 1 Hf at 3.32", "height_over_the_clean_slab's_outermost_atom_A": 0.86, "most_displaced_atom_of_the_slab": "O, by 0.28 Å", "adatom's_Bader_charge_e": 0.69, "adatom's_Hirshfeld_moment_muB": -0.31, "highest_filled_and_lowest_empty_level_at_the_sampled_k_points_from_the_vacuum_eV": {"r²SCAN+rVV10": [-3.84, -2.75], "HSE06+D3(BJ)": [-3.93, -2.32]}, "atoms_around_the_adatom_A": "Hf 0.00 0.00 0.00; O 0.08 1.82 -0.76; O -0.07 -0.36 -2.24; Hf -2.07 -1.03 -1.94; Hf 1.34 1.19 -2.45; O -2.63 1.16 -1.38; Hf 1.18 -2.19 -2.20; O -0.77 -2.74 -1.82; O 3.10 1.18 -1.34; Hf -1.45 2.93 -1.81; O 2.38 -0.64 -3.01; O -0.40 2.23 -3.34"}, "rearranged structure": {"energy_over_the_lowest_site_eV": -0.724, "nearest_neighbours_A": "1 O at 1.95, 1 O at 2.10, 1 Hf at 2.83, 1 Hf at 3.10, 1 O at 3.27, 1 Hf at 3.34", "height_over_the_clean_slab's_outermost_atom_A": 0.83, "most_displaced_atom_of_the_slab": "O, by 1.75 Å, with its neighbours 1 Hf at 1.95, 1 Hf at 1.97 Å", "adatom's_Bader_charge_e": 0.9, "adatom's_Hirshfeld_moment_muB": -0.08, "highest_filled_and_lowest_empty_level_at_the_sampled_k_points_from_the_vacuum_eV": {"r²SCAN+rVV10": [-3.92, -2.72]}, "atoms_around_the_adatom_A": "Hf 0.00 0.00 0.00; O -1.93 0.21 -0.20; O 1.80 0.73 -0.80; Hf 0.50 2.01 -1.93; Hf -0.05 -2.40 -1.97; O 1.94 -1.68 -2.03; Hf -2.64 0.29 -2.03; O -1.35 1.77 -2.91; O -2.04 -1.67 -2.66; O 1.52 1.02 -3.36; Hf 3.08 0.00 -2.31; O -0.63 3.74 -1.36"}}, "clean_surface": {"band_edges_on_a_Γ_centred_2x2_mesh_from_the_vacuum_eV": {"r²SCAN+rVV10": [-6.84, -2.36], "HSE06+D3(BJ)": [-7.53, -1.91]}, "the_same_at_the_k_points_of_the_adatom's_runs,_which_can_miss_the_edges": {"r²SCAN+rVV10": [-6.84, -2.36], "HSE06+D3(BJ)": [-7.53, -1.91]}}, "free_atom": {"moment_muB": {"r²SCAN+rVV10": 2.0, "rev-vdW-DF2": 2.0, "PBEsol": 2.0, "HSE06+D3(BJ)": 2.0}}, "notes_on_the_results": {"doubts": ["The search met a structure in which the atom has gone beneath the surface, or displaced or reacted with its atoms, and which is 0.72 eV lower in r²SCAN+rVV10. So any barriers are those of a metastable adatom, and the barrier to that structure, which wasn't calculated, may be lower.", "For the lowest site, the program warned in r²SCAN+rVV10 of cancelled moments."]}, "run_times": ["r²SCAN+rVV10 relaxation of a clean slab (108 atoms): 314 s on 16 vCPUs (AMD EPYC).", "search for sites and paths on the learned potential PET-MAD-S v1.6.0 (109 atoms): 4,570 s on 8 vCPUs (Intel Xeon).", "r²SCAN+rVV10 single points that steer the search in the DFT code, 24 runs (109 atoms): 604 to 1,660 s each on 16 vCPUs (AMD EPYC).", "search for sites and paths on the learned potential PET-MAD-S v1.6.0, corrected to the DFT points so far (109 atoms): 12,610 s on 8 vCPUs (AMD EPYC).", "search for sites and paths on the learned potential PET-MAD-S v1.6.0, corrected to the DFT points so far, 8 runs (109 atoms): 6,475 to 20,639 s each on 16 vCPUs (AMD EPYC, Intel Xeon).", "r²SCAN+rVV10 single points that steer the search in the DFT code, 32 runs (109 atoms): 22 to 57 s each on one H100.", "r²SCAN+rVV10 points that settle a minimum, and its search for lower states, in the DFT code, 6 runs (109 atoms): 77 to 233 s each on one H100.", "r²SCAN+rVV10 points that settle a saddle, and its search for lower states, in the DFT code, 27 runs (109 atoms): 97 to 560 s each on one H100.", "r²SCAN+rVV10 single point of a clean slab, with the search for lower states, in the DFT code (108 atoms): 227 s on 16 vCPUs (AMD EPYC).", "r²SCAN+rVV10 states of a free atom in the DFT code (1 atoms): 61 s on 8 vCPUs (AMD EPYC).", "r²SCAN+rVV10 single point of a clean slab, for its band edges, in the DFT code (108 atoms): 9 s on one H200.", "rev-vdW-DF2 relaxation of a clean slab, 2 runs (108 atoms): 100 to 185 s each on 16 vCPUs (AMD EPYC, Intel Xeon 6975P-C).", "rev-vdW-DF2 single point of a clean slab, with the search for lower states, in the DFT code (108 atoms): 292 s on 16 vCPUs (Intel Xeon).", "rev-vdW-DF2 states of a free atom in the DFT code (1 atoms): 42 s on 8 vCPUs (AMD EPYC).", "rev-vdW-DF2 points that settle a minimum, and its search for lower states, in the DFT code (109 atoms): 96 s on one H100.", "PBEsol relaxation of a clean slab, 2 runs (108 atoms): 100 to 491 s each on 16 vCPUs (Intel Xeon, Intel Xeon 6975P-C).", "PBEsol single point of a clean slab, with the search for lower states, in the DFT code (108 atoms): 836 s on 16 vCPUs (Intel Xeon).", "PBEsol states of a free atom in the DFT code (1 atoms): 37 s on 8 vCPUs (AMD EPYC).", "PBEsol points that settle a minimum, and its search for lower states, in the DFT code (109 atoms): 75 s on one H100.", "HSE06+D3(BJ) single point of a clean slab, with the search for lower states, in the DFT code (108 atoms): 1,748 s on 32 vCPUs (AMD EPYC).", "HSE06+D3(BJ) states of a free atom in the DFT code (1 atoms): 104 s on 8 vCPUs (AMD EPYC).", "HSE06+D3(BJ) single point of a clean slab, for its band edges, in the DFT code (108 atoms): 179 s on 32 vCPUs (AMD EPYC).", "HSE06+D3(BJ) single points, with the search for lower states, in the DFT code (109 atoms): 127 s on one H100."]}